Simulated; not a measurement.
{"formula": "Sr3Cu2Ag4", "space_group": "C2/m", "property": "electric field gradients and quadrupole couplings", "method": {"name": "r²SCAN", "program": "dft", "known_error": "In our tests on 74 crystals, 83 quadrupole couplings of various elements lay typically 10% from the measured ones, and within 25% four times in five, though small ones can be far off."}, "notes": ["The gradients are for atoms at rest. Vzz is the tensor's principal value of largest size. A coupling is the size of eQVzz/h, for the isotope's tabulated quadrupole moment Q (Stone, IAEA, INDC(NDS)-0833, 2021). A site's number counts its element's sites in the structure's order."], "caution": "Some of these results are doubtful; see the notes after them.", "values": {"sites": {"Sr1": {"Vzz_1e21_V_per_m2": -1.61, "asymmetry": 0.15, "isotope": "87Sr", "quadrupole_coupling_size_MHz": 11.9, "highest_NQR_line_MHz": 1.98}, "Sr2": {"Vzz_1e21_V_per_m2": -1.61, "asymmetry": 0.07, "isotope": "87Sr", "quadrupole_coupling_size_MHz": 11.8, "highest_NQR_line_MHz": 1.97}, "Cu": {"Vzz_1e21_V_per_m2": 4.11, "asymmetry": 0.03, "Vzz_axis": "at 89° to its shortest bond (to Ag)", "isotope": "63Cu", "quadrupole_coupling_size_MHz": 21.9, "highest_NQR_line_MHz": 10.9}, "Ag1": {"Vzz_1e21_V_per_m2": 8.5, "asymmetry": 0.24}, "Ag2": {"Vzz_1e21_V_per_m2": 8.22, "asymmetry": 0.42}}}, "structure": {"cell": {"a": 11.509, "b": 4.565, "c": 8.985, "beta": 106.36}, "sites": [["Sr", "2a", 0, 0, 0], ["Sr", "4i", 0.3321, 0, 0.3371], ["Cu", "4i", 0.3921, 0, 0.7212], ["Ag", "4i", 0.0558, 0, 0.3811], ["Ag", "4i", 0.2816, 0, 0.9345]], "relaxed_in": "r²SCAN", "starting_structure": "a calculated one from the Alexandria database"}, "ground_state": {"method": "r²SCAN", "program": "dft", "energy_above_hull_meV_per_atom": 46, "magnetic_order": "none"}, "notes_on_the_results": {"notes": ["By Löwdin's projections, Cu's d orbitals hold 9.82 electrons, and dxy + dx²−y² − (dxz + dyz)/2 − dz² is −0.01, with z along the axis of Vzz. These counts move charge from anions to cations, so they compare only between sites with like neighbours, and to about 0.03 electron. A positive imbalance makes Vzz more positive, but uneven p orbitals, which aren't counted, often outweigh it.", "At Sr1, Sr2, Ag1 and Ag2, a coarser mesh of k-points may change the gradient by up to a quarter, or by 0.04 × 10²¹ V/m² where it is small."]}, "run_times": {"this_property": ["r²SCAN single point with electric field gradients, 2 runs (9 atoms): 19 s (810 k-points) and 36 s (1,728 k-points) on 16 vCPUs (AMD EPYC).", "r²SCAN single point (9 atoms, 480 k-points): 24 s on 16 vCPUs (AMD EPYC).", "Together these used 21 vCPU-minutes."]}}